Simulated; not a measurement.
{"formula": "Cs4La3SmSe8", "space_group": "R-3m", "property": "refractive index and optical absorption", "method": {"name": "r²SCAN+rVV10 by independent particles, moved to HSE06's gap, without excitons, local fields, phonons or spin–orbit coupling", "program": "our DFT code", "known_error": "We have no test with 4f electrons held in the core, and in our tests on 54 other crystals with direct gaps over 1.2 eV, it missed the refractive index measured below the gap by 3% on average."}, "notes": ["The 4f electrons of Sm are held in the core, so every transition from or to them is missing, and the real crystal can absorb light below these onsets. r²SCAN+rVV10 misplaces the f levels of La, so the transitions from or to them are unreliable.", "The onsets share the error of HSE06's gap. In our tests on six semiconductors with 4f electrons in the core, HSE06's gap was narrower than the measured one, mostly an edge of absorption, by 0.35 eV on average and by up to 0.6.", "The remaining notes are on the crystal's structure and ground state.", "Sm is calculated as trivalent, with its 4f electrons held in the core, so their moment and levels are left out. Its PAW file is pslibrary's, regenerated with an added f projector that was set by agreement with VASP.", "Sm's empty 4f level may really lie below the conduction band, and narrow the gap.", "The gap in r²SCAN+rVV10 is usually too narrow, unless a real 4f level lies inside it."], "values": {"refractive_index_at_long_wavelengths": 2.25, "electronic_permittivity": 5.07, "refractive_index_at_589_nm": 2.4, "refractive_index_at_589_nm_by_polarisation": {"across c": 2.44, "along c": 2.32}, "birefringence_at_long_wavelengths": 0.088, "birefringence_at_589_nm": 0.121, "abbe_number": 10, "onset_of_direct_absorption_at_1_per_μm_eV": 3.11, "onset_above_band_gap_eV": 0.31, "onset_of_direct_absorption_at_10_per_μm_eV": 3.3, "direct_absorption_at_589_nm_per_μm": 0, "efficiency_of_an_ideal_solar_cell_0.5_μm_thick_by_direct_absorption_percent": 3.3}, "structure": {"cell": {"a": 8.828, "c": 24.973}, "sites": [["Cs", "3a", 0, 0, 0], ["Cs", "9e", 0.5, 0, 0], ["La", "9d", 0.5, 0, 0.5], ["Sm", "3b", 0, 0, 0.5], ["Se", "6c", 0, 0, 0.2314], ["Se", "18h", 0.1633, 0.8367, 0.5639]], "relaxed_in": "r²SCAN+rVV10", "starting_structure": "a calculated one from the Alexandria database"}, "ground_state": {"method": "r²SCAN+rVV10", "program": "our DFT code", "energy_above_hull_meV_per_atom": 3, "magnetic_order_without_4f_moments": "none"}, "notes_on_the_results": {"notes": ["Every transition is moved up by 0.45 eV, which makes the least direct gap 2.80 eV, as in HSE06. That is also its band gap. The calculated cell is nearly 4 copies of a smaller one, whose bands it folds together, so the least direct gap here may be an indirect gap of that smaller cell.", "The transition across r²SCAN+rVV10's least direct gap, at Γ in this cell's folded zone, is forbidden or nearly so: its Kane energy 2|p|²/m is under 0.01 eV. The first transition at that point whose mean Kane energy is 1 eV or more lies 0.31 eV higher.", "Direct absorption that is under 1 per μm, but can still matter in a thick piece, begins at the least direct gap of 2.80 eV.", "The polarisations' onsets lie close together: their spread, from where one reaches 1 per μm to where all do, is 0.02 eV.", "Up to 10 eV, the mean ε₂, smoothed by 0.1 eV, has peaks of 5.5 at 4.5 eV and 8.8 at 7.0 eV.", "Sunlight (AM1.5G) offers 3.1 mA/cm² above the band gap of 2.80 eV, of which a film 500 nm thick on a mirror, with no reflection at its front, absorbs 1.4. With only the radiative loss of a perfect absorber with that gap, a film's efficiency would be 3.3%."]}, "run_times": {"this_property": ["Our DFT code, HSE06 single point with band energies (16 atoms, 16 k-points, bands at 2 k-points): 3.5 min on 16 vCPUs (Intel Xeon).", "Our DFT code, r²SCAN+rVV10 single point with independent-particle optics (16 atoms, 50 k-points, 241 bands, k·p interpolation between the k-points): 5.1 min on 4 vCPUs (Intel Xeon).", "Our DFT code, r²SCAN+rVV10 single point with independent-particle optics (16 atoms, 50 k-points, 1 k-point for the optics, 74 empty bands): 98 s on 4 vCPUs (Intel Xeon).", "Together these used 83 vCPU-minutes."]}}